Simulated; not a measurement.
{"formula": "LaNi6Ga6", "space_group": "Immm", "property": "plasma frequency and Fermi velocity", "method": {"name": "r²SCAN", "program": "The DFT code and BoltzTraP2 26.3.1", "known_error": "In our tests on 28 metals, its plasma frequencies missed the measured ones by 13% in the median and were mostly too high, most of all in the magnets Fe and FeSn, at 1.7 and 2.6 times the measured."}, "notes": ["BoltzTraP2 interpolated the bands from 4508 irreducible k-points. The sums over the Fermi surface are at 300 K, without spin–orbit coupling. The plasma frequency is Drude's, unscreened. All electrons are taken to have one mean free path λ, which isn't calculated. Correlations that make electrons heavier are left out."], "structure": {"cell": {"a": 4.991, "b": 8.338, "c": 8.682}, "sites": [["La", "2a", 0, 0, 0], ["Ni", "4h", 0, 0.2595, 0.5], ["Ni", "8k", 0.25, 0.25, 0.25], ["Ga", "4g", 0, 0.3468, 0], ["Ga", "4i", 0, 0, 0.3496], ["Ga", "4j", 0.5, 0, 0.1983]], "relaxed_in": "r²SCAN", "starting_structure": "a calculated one from the Alexandria database"}, "values": {"plasma_frequency_eV": 3.5, "rms_fermi_velocity_1e5_m_per_s": 3.5, "resistivity_times_mean_free_path_1e-16_ohm_m2": 15.6, "lowest_plasma_frequency_eV": 2.55, "highest_plasma_frequency_eV": 4.82, "resistivity_times_mean_free_path_along_best_axis_1e-16_ohm_m2": 9.47, "resistivity_times_mean_free_path_along_worst_axis_1e-16_ohm_m2": 23.6}, "ground_state": {"method": "r²SCAN", "program": "dft", "energy_above_hull_meV_per_atom": 64, "magnetic_order": "none"}, "notes_on_the_results": {"notes": ["The plasma frequency is 4.82 eV along b, 2.63 along a and 2.55 along c, with a root mean square of 3.50. On their own k-mesh, these sums have 0.53 states per eV and atom at the Fermi level.", "The resistivity times λ is 9.47 × 10⁻¹⁶ Ω m² along b, 22.3 along a and 23.6 along c, with a harmonic mean of 15.6."]}, "run_times": {"this_property": ["r²SCAN single point with band energies, 14 runs (13 atoms, 256 k-points): from 11 s (bands at 89 k-points) to 38 s (bands at 902 k-points) on 16 vCPUs, summing to 6.6 min.", "BoltzTraP2, band interpolation and Boltzmann transport, 4 runs (13 atoms, 7 bands): from 3 s (89 irreducible k-points) to 12 s (1,408 irreducible k-points) on 4 vCPUs (AMD EPYC), summing to 27 s.", "BoltzTraP2, band interpolation and Boltzmann transport (13 atoms, 7 bands, 4,508 irreducible k-points): 91 s on 32 vCPUs (AMD EPYC).", "Together these used 2.6 vCPU-hours."]}}